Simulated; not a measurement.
{"formula": "Y4CoPd3", "space_group": "P4/mmm", "property": "magnetic ground state among collinear orders", "method": {"name": "r²SCAN", "program": "dft", "known_error": "On metals of V to Ni other than oxides and halides in our tests, it told rightly whether a magnet has a net moment or is an antiferromagnet in 82 of 96, made strong magnets' net moments 14% too large on average, and gave moments to 13 of 22 that have no magnetic order. Its competing phases and elements may have used any of our builds. Put on one zero, their energies agreed within 0.13 meV per atom in nine of ten, but about one magnetic run in fifty ended in another state."}, "notes": ["The moments are spins alone, and a site's is that within a sphere whose radius is about 0.4 of its atom's shortest bond.", "A label such as Y1 counts that element's sites, in the structure's order.", "r²SCAN puts the magnetic metals Cr, Fe and Co too low in energy beside many of their compounds, so one that has been made can seem unstable, most of all where that element is among its competing phases.", "Plain r²SCAN's moments in the antiferromagnetic metals that we tested were about right where the measured ones are large, but 1 to 2 μB too high where those are about 2 μB or less. Plain r²SCAN also gives moments, small or large, to many metals that have no magnetic order."], "caution": "Some of these results are doubtful; see the notes after them.", "structure": {"cell": {"a": 3.477, "c": 13.883}, "sites": [["Y", "2g", 0, 0, 0.1193], ["Y", "2g", 0, 0, 0.3731], ["Co", "1c", 0.5, 0.5, 0], ["Pd", "1d", 0.5, 0.5, 0.5], ["Pd", "2h", 0.5, 0.5, 0.2488]], "relaxed_in": "r²SCAN", "starting_structure": "a calculated one from the Alexandria database"}, "values": {"magnetic_order": "antiferromagnetic", "kind_of_order_is_decided_in_this_method": true, "net_moment_μB_per_formula_unit": 0.0, "site_moments_μB": {"Y1": [0.14, -0.14], "Co": [1.56, -1.56]}, "list_of_orders": [{"order": "the ground state's order (spins opposed in none of the Co–Co pairs at 3.47 Å, none at 4.91 Å and all at 13.93 Å)", "energy_meV_per_magnetic_atom": -22}, {"order": "parallel spins", "energy_meV_per_magnetic_atom": 0}, {"order": "spins opposed in half of the Co–Co pairs at 3.47 Å, all at 4.91 Å and all at 13.93 Å", "energy_meV_per_magnetic_atom": 58}, {"order": "spins opposed in half of the Co–Co pairs at 3.47 Å, all at 4.91 Å and none at 13.93 Å", "energy_meV_per_magnetic_atom": 98}, {"order": "spins opposed in all of the Co–Co pairs at 3.47 Å, none at 4.91 Å and all at 13.93 Å", "energy_meV_per_magnetic_atom": 177}]}, "ground_state": {"method": "r²SCAN", "program": "dft", "energy_above_hull_meV_per_atom": 26}, "notes_on_the_results": {"notes": ["By their coarse meshes of k-points, the list's energies can be several meV off.", "Spins are parallel out to 12.54 Å, and opposed in all of the Co–Co pairs at 13.88 Å and in none at 13.91 Å. The spins form alternating (001) layers, 13.9 Å apart.", "This is the lowest state found from eight collinear starts. The list's distances and energies, per Co, are from rougher runs with fewer k-points, on the structure relaxed from parallel spins. With the two compared states relaxed and with the full k-points, this state lies 21 meV per Co below parallel spins. The list leaves out further states, from +119 up."]}}